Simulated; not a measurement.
{"formula": "LaIrPdAs2", "space_group": "P4/nmm", "property": "band gap", "method": {"name": "HSE06, without phonons or spin–orbit coupling, but for the values that name the coupling", "program": "dft", "known_error": "In our tests HSE06 closed several narrow gaps, of up to 0.3 eV, and an optical one of 0.75 eV. A zero can also be false where the real crystal has a lower symmetry."}, "structure": {"origin_choice": 2, "cell": {"a": 4.426, "c": 9.829}, "sites": [["La", "2c", 0.25, 0.25, 0.2524], ["Ir", "2c", 0.25, 0.25, 0.6094], ["Pd", "2a", 0.75, 0.25, 0], ["As", "2b", 0.75, 0.25, 0.5], ["As", "2c", 0.25, 0.25, 0.8599]], "relaxed_in": "r²SCAN", "starting_structure": "a guess, made by putting other elements into another crystal's structure, and relaxing or resizing it with learned potentials"}, "values": {"band_gap_eV": 0.0, "band_gap_with_spin_orbit_eV": 0.0}, "ground_state": {"method": "r²SCAN", "program": "dft", "energy_above_hull_meV_per_atom": 0, "band_gap_eV": 0.0, "band_gap_with_spin_orbit_eV": 0.0, "magnetic_order": "none"}, "notes_on_the_results": {"notes": ["When HSE06 is made self-consistent with spin–orbit coupling, there is still no gap."]}, "run_times": {"this_property": ["HSE06 single point with band energies (10 atoms, 72 k-points, bands at 6 k-points): 30 s on 16 vCPUs (AMD EPYC).", "r²SCAN+SOC single point with band energies (10 atoms, 144 k-points, with a search for the band edges over many further k-points): 12 s on 16 vCPUs (AMD EPYC).", "HSE06+SOC single point with band energies (10 atoms, 72 k-points, bands at 2 k-points): 2.2 min on 32 vCPUs (AMD EPYC).", "Together these used 81 vCPU-minutes."]}}